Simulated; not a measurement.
{"formula": "Zn2SeS", "space_group": "P-4m2", "property": "Raman spectrum", "method": {"name": "harmonic modes at Γ, from force constants, Born charges and Raman tensors by perturbation theory in r²SCAN, with Placzek's formula for a powder's areas at 532 nm and 300 K, off resonance", "program": "The DFT code, with our own scripts for the modes, their symmetries and their areas", "known_error": "In our tests on 40 insulators, half of 110 measured Raman lines were met within 1.4%, and nine in ten within 7%; the line of largest area was the one that is measured strongest in 8 of 10 crystals (whose spectra we took from memory), and no efficiency was set against a measured one."}, "notes": ["Strongest means of largest area. Widths aren't calculated, and a narrow line may stand taller.", "Only a few kinds of bond are examined in naming a mode's motion, so it may also stretch others.", "The remaining notes are on the crystal's structure and ground state.", "The gap in r²SCAN is typically 20 to 30% too narrow, by our tests."], "caution": "Some of these results are doubtful; see the notes after them.", "values": {"lines_allowed_by_symmetry": 6, "strongest_line_cm-1": 205, "strongest_line_percent_of_area": 63, "strongest_line_efficiency_1e-9_per_cm_per_sr": 48, "total_efficiency_1e-9_per_cm_per_sr": 75, "lines": [{"frequency_cm-1": 82, "symmetry": "E", "area_percent_of_strongest": "<1", "kinetic_energy_and_motion": "Zn 75%, Se 15%"}, {"frequency_cm-1": 205, "symmetry": "A1", "area_percent_of_strongest": 100, "kinetic_energy_and_motion": "Zn 100%"}, {"frequency_cm-1": 210, "symmetry": "B2", "area_percent_of_strongest": 4, "kinetic_energy_and_motion": "Se 63%, Zn 37%; stretches Zn–Se"}, {"frequency_cm-1": 214, "symmetry": "E", "area_percent_of_strongest": 10, "kinetic_energy_and_motion": "Se 50%, Zn 50%; stretches Zn–Se"}, {"frequency_cm-1": 280, "symmetry": "E", "area_percent_of_strongest": 27, "kinetic_energy_and_motion": "S 76%, Zn 21%; stretches Zn–S"}, {"frequency_cm-1": 286, "symmetry": "B2", "area_percent_of_strongest": 17, "kinetic_energy_and_motion": "S 87%; stretches Zn–S"}], "optical_modes_by_where_symmetry_allows_them": {"Raman": "A1", "Raman and infrared": "2B2 + 3E"}, "mean_electronic_permittivity": 5.91}, "structure": {"cell": {"a": 3.909, "c": 5.527}, "sites": [["Zn", "2g", 0, 0.5, 0.2629], ["Se", "1a", 0, 0, 0], ["S", "1c", 0.5, 0.5, 0.5]], "relaxed_in": "r²SCAN", "starting_structure": "a calculated one from the Materials Project"}, "ground_state": {"method": "r²SCAN", "program": "dft", "energy_above_hull_meV_per_atom": 10, "magnetic_order": "none"}, "notes_on_the_results": {"notes": ["In the vibration at 205 cm⁻¹, with the largest move of an atom taken as 0.1 Å, the first-order changes of length include +0.06 Å for Zn–S (2.35 Å long) and −0.06 Å for Zn–Se (2.44 Å long).", "With a least direct gap of only 2.16 eV in r²SCAN, the Raman strengths are rough, and in our test a gap of 1.2 eV gave ZnO the wrong strongest line. They grow fast as a gap narrows, so any error in the gap shows in them, and a laser of 2.33 eV that is near the real gap, or above it, gives other strengths, by resonance.", "Polar modes are given at their transverse frequencies, with only the Raman area that is scattered within about 15 cm⁻¹ of those. Their longitudinal and oblique waves scatter at other frequencies, up to 321 cm⁻¹, and are left out of the lines, the total and the shares.", "A separate calculation of its harmonic spectrum, by frozen waves, found no imaginary mode at its own wavevectors."]}, "run_times": {"this_property": ["r²SCAN DFPT Γ-point phonons, permittivity and Born charges with their ground state (4 atoms, 245 k-points, further k-points of its own for the field's response): 20 s on 4 vCPUs (AMD EPYC 9R45).", "r²SCAN DFPT Raman tensors and χ⁽²⁾ with their ground state (4 atoms, 144 k-points, 700-point k-mesh for the density and further k-points of its own for the field's response): 36 s on 16 vCPUs (AMD EPYC).", "Together these used 11 vCPU-minutes."]}}